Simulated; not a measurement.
{"formula": "TlLuBeS3", "space_group": "Cmcm", "property": "orbital make-up of the electronic states", "method": {"name": "r²SCAN, with Löwdin's projections of the states", "program": "our DFT code", "known_error": "In our tests on 61 crystals, our DFT code and VASP agreed within 0.05 eV on a centre and 1 point on a share nine times in ten, but another choice of orbitals often changes a share by 10 to 60% of itself, and typically moves a centre by 0.1 eV, or by 0.3 for an early metal's d and 0.7 for a metal's p."}, "notes": ["Our DFT code projects the states on free atoms' orbitals, made orthogonal by Löwdin's method, and our own script averages over energy, so counts and shares are approximate.", "A shell's centre is the mean energy of the middle 80% of its filled states, over all its element's atoms, and its marks are the means around their 10% and 90% points. Its count includes its share of the bonds, so a formally empty shell has one too.", "Energies are from the valence-band top, and states are counted down to −12 eV, or −17 for Tl 6s, Tl 6p, Lu 5d and S 3p. A shell may have gaps between its marks, so its centre is a mean and needn't be a level. Weight in a distant band can pull a mark far out, and the centre too.", "The shares of the highest filled and the lowest empty state are means over any states that are degenerate with them. Those within 0.3 eV can differ, since a flatter band nearby can outweigh that state.", "The rest of the states lies in shells that aren't named, such as most elements' outer s, or in no orbital, as between the atoms. Most metals' empty p shells aren't projected on, so their neighbours' counts and shares take in part of that weight.", "The d shell of Lu is wide enough to take in part of the neighbours' states, so its weight in the filled states can be too high.", "r²SCAN puts Lu's filled 4f levels too high, so their centre is too shallow.", "These states are calculated without spin–orbit coupling, which would split Lu 4f and Tl 6p.", "The remaining notes are on the crystal's structure and ground state.", "The gap in r²SCAN is typically 20 to 30% too narrow, by our tests.", "With spin–orbit coupling a gap in r²SCAN is usually too narrow, so it needn't be nearer the real one than the gap without."], "structure": {"cell": {"a": 3.772, "b": 14.336, "c": 10.195}, "sites": [["Tl", "4c", 0, 0.2533, 0.25], ["Lu", "4a", 0, 0, 0], ["Be", "4c", 0, 0.5387, 0.25], ["S", "4c", 0, 0.9487, 0.25], ["S", "8f", 0, 0.3823, 0.5776]], "relaxed_in": "r²SCAN", "starting_structure": "a calculated one from the Open Quantum Materials Database"}, "values": {"filled_shells": {"Tl 6s": {"electrons_per_atom": 1.9, "centre_eV": -4.19, "lower_mark_eV": -5.7, "upper_mark_eV": -1.2}, "Tl 6p": {"electrons_per_atom": 0.8, "centre_eV": null, "lower_mark_eV": null, "upper_mark_eV": -1.4}, "Lu 5d": {"electrons_per_atom": 1.9, "centre_eV": null, "lower_mark_eV": null, "upper_mark_eV": -1.5}, "Lu 4f": {"electrons_per_atom": 14.0, "centre_eV": -4.05, "lower_mark_eV": -4.1, "upper_mark_eV": -3.9}, "S 3p": {"electrons_per_atom": 4.6, "centre_eV": -2.47, "lower_mark_eV": -4.5, "upper_mark_eV": -1.0}}, "shares_within_0.3_eV_of_the_valence_band_top_percent": {"S 3p": 77, "Tl 6s": 17, "Tl 6p": 2, "Lu 4f": 1, "Lu 5d": 1, "the rest": 2}, "shares_within_0.3_eV_of_the_conduction_band_bottom_percent": {"Tl 6p": 52, "Lu 5d": 21, "S 3p": 9, "the rest": 18}, "shares_of_the_highest_filled_state_percent": {"S 3p": 77, "Tl 6s": 20, "Lu 4f": 1, "Tl 6p": 1, "the rest": 1}, "shares_of_the_lowest_empty_state_percent": {"Tl 6p": 59, "Lu 5d": 12, "S 3p": 11, "the rest": 17}}, "ground_state": {"method": "r²SCAN", "program": "our DFT code", "energy_above_hull_meV_per_atom": 60, "magnetic_order": "none"}, "notes_on_the_results": {"notes": ["Part of Tl 6p lies far down, among the s bands, which pull its lower mark down to −12.5 eV, and can pull its centre too, which comes out at −4.36 eV, so neither is given as a value.", "Part of Lu 5d lies far down, among the s bands, which pull its lower mark down to −12.3 eV, and can pull its centre too, which comes out at −4.30 eV, so neither is given as a value."]}, "run_times": {"this_property": ["Our DFT code, r²SCAN single point with density of states (12 atoms, 147 k-points, 1,350-point k-mesh for the density of states): 39 s on 16 vCPUs (Intel Xeon)."]}}